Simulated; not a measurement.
{"formula": "ScSe2Br2", "space_group": "P-1", "property": "relaxed structure and formation energy", "method": {"name": "r²SCAN+rVV10", "program": "dft", "known_error": "On layered crystals in our tests, it missed measured formation enthalpies by 0.08 eV per atom and volumes by 1.9% on average. Its competing phases and elements may have used any of our builds. Put on one zero, their energies agreed within 0.13 meV per atom in nine of ten, but about one magnetic run in fifty ended in another state."}, "notes": ["The hull is built from a list of measured and predicted phases of these elements, in the same method. Most of those were relaxed by a learned potential and then loosely by DFT, which in a few left the potential's cell as it was.", "In our tests the cohesive energies of 22 transition metals missed by 0.4 eV per atom on average, and a compound carries its elements' errors in proportion.", "A label such as Se1 counts that element's sites, in the structure's order.", "The formation energy is relative to hcp Sc (ferromagnetic in r²SCAN+rVV10, unlike the real metal; the moments lower that metal by about 40 meV per Sc atom), trigonal Se and solid Br₂.", "Our list of phases has no other structure of this formula, so none was compared.", "The gap in r²SCAN+rVV10 is typically 20 to 30% too narrow, by our tests."], "structure": {"cell": {"a": 6.901, "b": 7.401, "c": 7.736, "alpha": 58.3, "beta": 85.88, "gamma": 62.57}, "sites": [["Sc", "2i", 0.1605, 0.1776, 0.4961], ["Se", "2i", 0.0705, 0.3073, 0.795], ["Se", "2i", 0.2397, 0.552, 0.4205], ["Br", "2i", 0.1539, 0.7707, 0.7568], ["Br", "2i", 0.4106, 0.1069, 0.2414]], "relaxed_in": "r²SCAN+rVV10", "before_relaxation": {"source": "a calculated one from the Alexandria database", "space_group": "P-1", "cell": {"a": 7.081, "b": 7.501, "c": 7.898, "alpha": 64.61, "beta": 89.58, "gamma": 62.04}, "sites": [["Sc", "2i", 0.1633, 0.1707, 0.4992], ["Se", "2i", 0.0651, 0.3431, 0.7731], ["Se", "2i", 0.2379, 0.5342, 0.4407], ["Br", "2i", 0.1303, 0.8148, 0.7459], ["Br", "2i", 0.414, 0.0974, 0.2545]]}}, "values": {"formation_energy_eV_per_atom": -1.281, "energy_above_hull_meV_per_atom": 90, "cohesive_energy_eV_per_atom": 3.8, "band_gap_eV": 1.32, "gap_is_direct": false, "least_direct_gap_eV": 1.47, "density_g_per_cm3": 4.14, "volume_Å3_per_atom": 29.07, "magnetic_order": "none", "dimensions_of_bonding": 2, "is_polar": false, "nearest_neighbours_Å": {"Se–Se": 2.25, "Sc–Br": 2.62}, "neighbours": {"Sc": "4 Br at 2.62 to 2.82 Å and 4 Se (1 at 2.82, 2 at 2.84 and 1 at 2.87 Å)", "Se1": "1 Se at 2.25 Å and 2 Sc at 2.84 and 2.87 Å", "Se2": "1 Se at 2.25 Å and 2 Sc at 2.82 and 2.84 Å", "Br1": "2 Sc at 2.62 and 2.78 Å (99° apart)", "Br2": "2 Sc at 2.63 and 2.82 Å (100° apart)"}, "lowest_mixture_of_other_formulas": [{"formula": "ScBr3", "space_group": "R-3", "share_of_atoms": 0.533, "formation_energy_eV_per_atom": -1.954, "structure_is_by_analogy": true}, {"formula": "Se", "share_of_atoms": 0.3}, {"formula": "Sc2Se3", "space_group": "Fddd", "share_of_atoms": 0.167, "formation_energy_eV_per_atom": -1.976, "structure_is_from": "the Materials Project"}], "energy_above_that_mixture_meV_per_atom": 90}, "notes_on_the_results": {"notes": ["DFT reaches this structure both by itself and after a learned potential has taken the relaxation's first steps. No distortion of lower symmetry was looked for, except any that an order of spins or orbitals brings, so the crystal may be unstable against one.", "Through its 4 Se and 4 Br, Sc shares a face with 1 Sc, and edges with 2 Sc.", "The strongest bonds, judged by their lengths, form layers, and the shortest contact between those is Se–Br at 3.49 Å.", "No moments survive from a start with parallel spins.", "The band gap is indirect, from the zone-boundary point k = (0.5, 0, −0.5) to a point near k = (0.17, 0.47, −0.04). The least direct gap lies at a point near k = (0.28, 0.57, 0). Here k is in the reciprocal axes of the conventional cell."]}, "run_times": {"relaxation_and_ground_state": ["The learned potential PET-MAD, first guess at the structure, which DFT may not use (10 atoms): 10 s on 4 vCPUs (AMD EPYC).", "r²SCAN+rVV10 single point, 2 runs (10 atoms, 36 k-points, spin-polarised): 7 to 8 s each on 16 vCPUs (Intel Xeon).", "r²SCAN+rVV10 relaxation, 4 runs (10 atoms): from 8 s (3×3×3 k-mesh, 6 steps) to 30 s (3×3×3 k-mesh, 8 steps) on 16 vCPUs (Intel Xeon), summing to 63 s.", "r²SCAN+rVV10 single point with band energies, 3 runs (10 atoms, 36 k-points): from 3 s (bands at 30 k-points) to 12 s (bands at 156 k-points) on 16 vCPUs, summing to 20 s.", "Together these used 27 vCPU-minutes."]}}